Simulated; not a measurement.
{"formula": "C30H15IN9", "space_group": "P1", "property": "band gap and magnetic moments under pressure", "method": {"name": "r²SCAN+rVV10, from cells of slightly less and more volume with the shape and atoms relaxed, at 0 K", "program": "dft", "known_error": "In our tests of r²SCAN on nine mostly stiff crystals without moments, the gap's dE/d ln V was on average 1.0 eV from the measured one and its dE/dP 7 meV per GPa, though a soft crystal's error per GPa can be many times that, and those tests say nothing of a magnet's slopes."}, "notes": ["Its molecules, chains or layers are only weakly bound to one another, so the modulus, and any slope per GPa, is rough.", "The slopes leave out spin–orbit coupling, which can change them.", "The remaining notes are on the crystal's structure and ground state.", "r²SCAN+rVV10 can choose the wrong magnetic order, or give one to a crystal that really has none."], "caution": "Some of these results are doubtful; see the notes after them.", "structure": {"cell": {"a": 6.97, "b": 7.549, "c": 13.505, "alpha": 77.62, "beta": 82.84, "gamma": 69.13}, "sites": [["C", "1a", 0, 0, 0], ["C", "1a", 0.0018, 0.8108, 0.0058], ["C", "1a", 0.038, 0.0481, 0.0893], ["C", "1a", 0.0579, 0.9525, 0.4265], ["C", "1a", 0.113, 0.6307, 0.3472], ["C", "1a", 0.2375, 0.7971, 0.4421], ["C", "1a", 0.2675, 0.6337, 0.4022], ["C", "1a", 0.3285, 0.179, 0.6137], ["C", "1a", 0.3567, 0.4128, 0.6999], ["C", "1a", 0.3649, 0.2221, 0.7047], ["C", "1a", 0.4056, 0.0826, 0.7941], ["C", "1a", 0.4078, 0.8926, 0.7948], ["C", "1a", 0.4426, 0.126, 0.8861], ["C", "1a", 0.4458, 0.7559, 0.8808], ["C", "1a", 0.4791, -0.0106, 0.9723], ["C", "1a", 0.4823, 0.7995, 0.9727], ["C", "1a", 0.5228, 0.6588, 0.062], ["C", "1a", 0.5408, 0.4662, 0.0647], ["C", "1a", 0.551, 0.7043, 0.1538], ["C", "1a", 0.7188, 0.1103, 0.3576], ["C", "1a", 0.778, 0.497, 0.5509], ["C", "1a", 0.8157, 0.7383, 0.6294], ["C", "1a", 0.8276, 0.5459, 0.637], ["C", "1a", 0.8765, 0.4089, 0.7274], ["C", "1a", 0.8805, 0.2174, 0.7317], ["C", "1a", 0.9179, 0.4582, 0.8166], ["C", "1a", 0.9209, 0.0852, 0.8194], ["C", "1a", 0.934, 0.7881, 0.3347], ["C", "1a", 0.9582, 0.3262, 0.9043], ["C", "1a", 0.9597, 0.1352, 0.9091], ["H", "1a", 0.0276, 0.0839, 0.4548], ["H", "1a", 0.3537, 0.806, 0.4849], ["H", "1a", 0.3777, 0.8563, 0.7263], ["H", "1a", 0.4105, 0.5138, 0.4129], ["H", "1a", 0.4415, 0.2693, 0.8878], ["H", "1a", 0.4449, 0.6131, 0.8796], ["H", "1a", 0.5059, 0.0268, 0.0411], ["H", "1a", 0.6126, 0.1011, 0.4235], ["H", "1a", 0.6524, 0.1064, 0.2897], ["H", "1a", 0.7545, 0.2421, 0.3483], ["H", "1a", 0.8068, 0.7935, 0.2942], ["H", "1a", 0.8514, 0.1755, 0.6647], ["H", "1a", 0.9182, 0.6025, 0.8145], ["H", "1a", 0.9233, 0.9402, 0.821], ["H", "1a", 0.989, 0.3675, 0.9711], ["N", "1a", 0.0042, 0.6555, 0.0083], ["N", "1a", 0.0714, 0.0887, 0.1619], ["N", "1a", 0.2965, 0.1438, 0.5392], ["N", "1a", 0.347, 0.5714, 0.6943], ["N", "1a", 0.5585, 0.3063, 0.0681], ["N", "1a", 0.572, 0.7451, 0.2288], ["N", "1a", 0.7358, 0.4536, 0.4813], ["N", "1a", 0.8035, 0.8979, 0.6223], ["N", "1a", 0.9106, 0.9445, 0.3738], ["I", "1a", 0.1441, 0.4027, 0.2755]], "relaxed_in": "r²SCAN+rVV10", "starting_structure": "a measured one from the Crystallography Open Database"}, "values": {"gap_slope_with_pressure_meV_per_GPa": -88.1, "gap_slope_with_log_volume_eV": 0.94, "least_direct_gap_slope_with_log_volume_eV": 0.56, "log_moment_slope_with_log_volume": null, "hydrostatic_bulk_modulus_GPa": 10.7}, "ground_state": {"method": "r²SCAN+rVV10", "program": "dft", "energy_above_hull_meV_per_atom": 382, "band_gap_eV": 0.15, "band_gap_with_spin_orbit_eV": 0.15, "magnetic_order": "ferromagnetic", "kind_of_order_is_decided_in_this_method": false}, "notes_on_the_results": {"notes": ["With 1% less and more volume (steps of 0.01 in ln V), and the shape and atoms relaxed, in the same magnetic order, the pressure changes by +0.11 and −0.10 GPa, which is a bulk modulus of 10.7 GPa. Each 1% of volume changes a by 0.40%, b by 0.34% and c by 0.12%, and the angles too.", "The r²SCAN+rVV10 gap changes by −9 meV when squeezed and by +9 meV when stretched, so dE/d ln V is 0.94 eV and dE/dP is −88.1 meV per GPa.", "The least direct gap changes by −7 meV when squeezed and by +5 meV when stretched, so its dE/d ln V is 0.56 eV and its dE/dP is −52.8 meV per GPa.", "The moments are too weak for a slope, at 0.028 μB per atom. From the squeezed cell to the stretched one, the integral of the spin density's size is 0.028, 0.028 and 0.028 μB per atom.", "Its elastic constants didn't settle whether the structure is mechanically stable, and these results are for it with its symmetry kept.", "A slope of under 1 eV in the volume is within the method's error, so even its sign is unsure.", "The remaining notes are on the crystal's structure and ground state.", "Its volume ends 6% smaller than in the measured structure from which it began. The calculation leaves out thermal and zero-point expansion.", "The magnetic order is undecided, since no order with opposed spins was tried.", "In r²SCAN+rVV10, a gap as narrow as this crystal's is often half the real one, or less."]}, "run_times": {"this_property": ["r²SCAN+rVV10 relaxation in a fixed cell, 11 runs (55 atoms, 72 k-points, spin-polarised): from 2.9 min (1 step) to 20 min (13 steps) on 16 vCPUs, summing to 2.1 h.", "r²SCAN+rVV10 single point with band energies, 2 runs (55 atoms, 72 k-points, spin-polarised): 1.7 min (bands at 135 k-points) and 6.5 min (bands at 131 k-points) on 16 vCPUs.", "Together these used 35 vCPU-hours."]}}